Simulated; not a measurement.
{"formula": "InGa12Al6", "space_group": "R-3m", "property": "electric field gradients and quadrupole couplings", "method": {"name": "r²SCAN", "program": "dft", "known_error": "In our tests on 74 crystals, 83 quadrupole couplings of various elements lay typically 10% from the measured ones, and within 25% four times in five, though small ones can be far off."}, "notes": ["The gradients are for atoms at rest. Vzz is the tensor's principal value of largest size. A coupling is the size of eQVzz/h, for the isotope's tabulated quadrupole moment Q (Stone, IAEA, INDC(NDS)-0833, 2021). A site's number counts its element's sites in the structure's order.", "Spin–orbit coupling is left out, which can move the gradients at and beside In. In our tests it moved some heavy elements' by next to nothing, and Bi's in Bi₂Se₃ by over half."], "caution": "Some of these results are doubtful; see the notes after them.", "values": {"sites": {"In": {"Vzz_1e21_V_per_m2": -9.73, "asymmetry": 0.0, "isotope": "115In", "quadrupole_coupling_size_MHz": 182, "highest_NQR_line_MHz": 30.3}, "Ga1": {"Vzz_1e21_V_per_m2": 3.1, "asymmetry": 0.19, "isotope": "69Ga", "quadrupole_coupling_size_MHz": 12.8, "highest_NQR_line_MHz": 6.44}, "Ga2": {"Vzz_1e21_V_per_m2": 4.34, "asymmetry": 0.24, "isotope": "69Ga", "quadrupole_coupling_size_MHz": 17.9, "highest_NQR_line_MHz": 9.05}, "Al": {"Vzz_1e21_V_per_m2": 0.66, "asymmetry": 0.84, "Vzz_axis": "at right angles to c", "isotope": "27Al", "quadrupole_coupling_size_MHz": 2.35, "highest_NQR_line_MHz": 0.638}}}, "structure": {"cell": {"a": 12.099, "c": 8.332}, "sites": [["In", "3a", 0, 0, 0], ["Ga", "18g", 0.3859, 0, 0.5], ["Ga", "18h", 0.0864, 0.9136, 0.2626], ["Al", "18h", 0.1284, 0.8716, 0.5682]], "relaxed_in": "r²SCAN", "starting_structure": "a calculated one from the Alexandria database"}, "ground_state": {"method": "r²SCAN", "program": "dft", "energy_above_hull_meV_per_atom": 82, "magnetic_order": "none"}, "notes_on_the_results": {"notes": ["By Löwdin's projections, Al's p orbital along the axis of Vzz holds 0.63 electrons, and the two across it 0.66 each on average. These counts move charge from anions to cations, so they compare only between sites with like neighbours, and to about 0.03 electron. In our tests an imbalance of under 0.2 electron followed the gradient poorly.", "At In, Ga1 and Ga2, a coarser mesh of k-points may change the gradient by up to a quarter, or by 0.04 × 10²¹ V/m² where it is small.", "Where the asymmetry is near 1, Vzz's sign and axis say little."]}, "run_times": {"this_property": ["r²SCAN single point with electric field gradients, 2 runs (19 atoms): 7 s (256 k-points) and 11 s (9×9×9 k-mesh) on 16 vCPUs (AMD EPYC).", "r²SCAN single point (19 atoms, 256 k-points): 34 s on 16 vCPUs (AMD EPYC).", "Together these used 14 vCPU-minutes."]}}